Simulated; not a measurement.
{"fragment": "SiH4", "formula": "SiH4", "covered_by": "Ru*, 16 in the cell, or 16.5 a nm²", "face": "CsCl-type RuSi(110)", "about": "Part of a network of reactions for the thermal atomic layer deposition of RuSi on itself. The slab was cut from the crystal at rev-vdW-DF2's lattice (a = 2.931 Å), and is 6.3 Å thick, with its lowest 50% of atoms held and Ru and Si outermost. In rev-vdW-DF2 it had the lowest surface energy of 8 endings of 5 low-index faces that aren't polar, each in its smallest cell, at chemical potentials midway between those of the film's equilibria with its two neighbouring solids. In rev-vdW-DF2's tests of this slab with Cl, CO and an adatom, a finer k-mesh than the energies' moved an energy of adsorption by up to 0.03 eV (1.5%), a wider cell (where the site was the same) by 0.02 eV (1.1%), and more held layers by 0.04 eV (2.2%), where the percentages are of those energies' mean size. The film is taken to be this form of the crystal, though it may grow in another, or be amorphous.", "method": "Plane-wave PAW DFT in our DFT code. rev-vdW-DF2 made the structures and vibrations, from starts that learned potentials proposed, and r²SCAN+rVV10, optB88-vdW and RPBE are single points on those structures. optB88-vdW is close kin to rev-vdW-DF2, so their agreement shows little. RPBE has no dispersion, so it binds large fragments too weakly, to the slab and to each other. A star marks what is adsorbed. Energies are electronic, with no zero-point energy unless they say so. PET-MAD ran with D3 dispersion. The slab is Ru32Si32, with its lowest 32 atoms held, in a cell of 0.97 nm² by 25 Å, with a dipole correction. Its k-mesh is 2×2 shifted for structures and 3×3 for energies, which are extrapolated from a Gaussian smearing of 0.2 eV. Each energy had a search for lower electronic states. rev-vdW-DF2's also tested for a magnet, and the other methods have spin only where it found one. But r²SCAN+rVV10, which favours magnets, was tried with spin on this layer in any case. In a bond or a structure the slab's atoms are marked (s) and the layer's (l), and z is from the slab's highest atom under the layer alone. Atoms count as bonded within 1.22 times the sum of their covalent radii plus 0.1 Å, and hollows of different stacking aren't told apart. The layer serves as the surface. Its atoms stay near their places in the lowest arrangement found in which all touch the slab, and none of the slab's moves by over about 1.8 Å. Each energy is taken against that layer alone. Whatever the equation names is added to the whole layer. Whether such a layer would form, or last at a process's temperature, isn't tested here.", "the_layer_alone_in_rev-vdW-DF2": {"copies_by_their_bonds": {"Ru to 2 Ru and 2 Si": 8, "Ru to 2 Ru": 8}, "contacts_of_bonding_length_between_copies": {"Ru–Ru": 44}}, "known_errors": ["Against 9 binding energies of H, O and small molecules on Ru, Rh and Ir, derived from measurements, the mean absolute error was 0.33 eV (29% of the mean size) in rev-vdW-DF2, 0.49 (43%) in r²SCAN+rVV10, 0.33 (29%) in optB88-vdW and 0.29 (25%) in RPBE. In rev-vdW-DF2, all of them were too strong. RPBE's error is mostly that of NH₃ and two alkanes, which it binds too weakly or not at all. In rev-vdW-DF2, 7 differences between them of over 0.2 eV (0.61 on average) were 25% off, and 100% had the right sign. So rev-vdW-DF2 missed our pass mark (0.2 eV and 25%, with differences under 50% off and 85% right in sign). Trends between faces are barely tested. No measured case had a halogen, a precursor or a large ligand, or was on Mo or a compound.", "That check is of clean faces. Among spectators only two values were checked, water's binding among O on Ru and CO's barrier to burning among O on Rh (with 0.44 of a layer, against the measured 0.5), and the mean absolute error was 0.18 eV (20% of the mean size) in rev-vdW-DF2, 0.33 (37%) in r²SCAN+rVV10, 0.18 (21%) in optB88-vdW and 0.27 (30%) in RPBE. These are too few for a pass.", "A lower arrangement may exist. A fragment that is no step's reactant has seldom had such a start.", "Of 161 random states and tops on covered faces, a search twice as long from another seed found one lower by over 0.1 eV for 29 (18%), by 1.12 eV at most, and only a higher one for 25. It found one for 1 of the 2 that had none.", "In 14 random cases with no spin in the narrower cells, VASP's r²SCAN+rVV10 gave the saddles' heights over their two ends within 0.008 eV of this program's on average (1.0% of their mean size), and 0.04 eV at worst."], "search": "The learned potential PET-MAD relaxed 32 starts, and then 16 changes to the lowest. The starts brought the free molecule down onto the layer, and as that could bond its centre to the surface, 24 more were docked. Another learned potential relaxed the lowest again, with more starts. DFT relaxed 1 of the proposed structures.", "outcome": "No minimum was found in which it and the layer both stay whole. In rev-vdW-DF2 the lowest of the starts that broke gave SiH* + 3 H*.", "run_times": ["a search for a fragment's layers with the learned potential PET-MAD (84 atoms): 1,444 s on 16 vCPUs (AMD EPYC).", "anneals by molecular dynamics, and relaxations with a learned potential, and not DFT (80 atoms): 125 s on one shared H100.", "relaxations with a learned potential, and not DFT, 2 runs (80 to 85 atoms): 1 to 14 s each on one shared H100.", "rev-vdW-DF2 relaxation of a slab in our DFT code, 5 runs (80 to 85 atoms): 184 to 271 s each on 16 vCPUs (AMD EPYC, Intel Xeon).", "rev-vdW-DF2 single point on a slab in our DFT code, with a search for lower electronic states, 3 runs (80 atoms): 61 to 293 s each on 16 vCPUs (AMD EPYC, Intel Xeon).", "a search for a fragment's poses with the learned potential PET-MAD (85 atoms): 394 s on 16 vCPUs (Intel Xeon).", "r²SCAN+rVV10 single point on a slab in our DFT code, with a search for lower electronic states, 2 runs (80 atoms): 137 to 1,799 s each on 16 vCPUs (AMD EPYC).", "optB88-vdW single point on a slab in our DFT code, with a search for lower electronic states (80 atoms): 104 s on 16 vCPUs (Intel Xeon).", "RPBE single point on a slab in our DFT code, with a search for lower electronic states (80 atoms): 57 s on 16 vCPUs (Intel Xeon)."]}